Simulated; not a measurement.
{"material": "amorphous Si₃₇B₃₃Al₃₀ oxide", "family": "silicate glasses and oxynitrides", "design": {"base": "Si", "second": "Al", "second_percent": 30, "third": "B", "third_percent": 33, "fourth": null, "fourth_percent": 0, "nitrogen": 0}, "nominal_atomic_percent": {"Al": 11.17, "B": 12.29, "O": 62.76, "Si": 13.78}, "method": "One cell of this glass, which learned potentials quenched from the melt and DFT then relaxed. One cell's values scatter about the glass's. Springs kept the hot anions from pairing. So fast a quench leaves more disorder than a real glass has, and the composition may really crystallise or unmix. VASP then calculated the cells in r²SCAN+rVV10 at one k-point, without spin. A cell counts as relaxed if no force is over 0.15 eV/Å. A learned potential proposes how the ions follow a strain or a field, and directions in which it slides are pinned. That can leave one cell's modulus a fifth too high. The moduli are Voigt's averages, an upper bound. Neighbours are counted within 1.32 times the cation's usual distance to its three nearest anions, and their means are over the cations. The mean bond length averages each kind of bond's median. The formation energy is from the elements' crystals and molecules, whose runs had their own cutoff and k-meshes, with no correction. The electrons' responses are plain r²SCAN's. The spectrum is of independent electrons on a finer mesh, with the empty bands raised by HSE06's shift. Tauc's line is fitted where α is 30,000 to 200,000 per cm, and no gap is given where it ends well below the cells' lowest transitions. The index is at 633 nm, from ε∞ in a finite field, with that spectrum's dispersion.", "check_against_measurements": {"summary": "Against measurements on dense films and bulk glasses of oxides and oxynitrides, this method's mean error, and its root-mean-square error in a change, were: density 1% low and 5% (45 cases); Young's modulus 18% low and 21% (29 cases); index 1% high and 3% (34 cases); dielectric constant κ 3% low and 37% (76 cases); Tauc gap 13% low and 23% (31 cases, and 1 with no value). Over amorphous materials of all sorts, they were 1% high and 2% for 50 bond lengths, and 1% high and 13% for 53 coordination numbers. No formation energy or thermal conductivity was compared.", "properties": {"density": {"bar": "met", "least_change_taken_as_resolved": "12%"}, "Young's modulus": {"bar": "missed, with an error in a change of 21% (23% among films), against a bar of 11% and 64% for predicting no change", "least_change_taken_as_resolved": "26%"}, "refractive index": {"bar": "missed, with an error in a change of 4.1% among films, against a bar of 3.5% and 19% for predicting no change", "least_change_taken_as_resolved": "7%"}, "dielectric constant κ": {"bar": "missed, with an error in a change of 37% (45% among films), against a bar of 15% and 90% for predicting no change", "least_change_taken_as_resolved": "57%"}, "Tauc gap": {"bar": "missed, with an error in a change of 23%, against a bar of 9% and 39% for predicting no change", "least_change_taken_as_resolved": "26%"}, "mean bond length": {"bar": "missed, with an error in a change of 2.7% among films, against a bar of 2% and 22% for predicting no change", "least_change_taken_as_resolved": "4%"}, "mean coordination number": {"bar": "missed, with an error in a change of 13% (15% among films), against a bar of 10% and 69% for predicting no change", "least_change_taken_as_resolved": "17%"}}}, "atoms_in_the_cell": {"Al": 12, "B": 12, "O": 64, "Si": 14}, "density_g_per_cm3": 2.284, "youngs_modulus_gpa": 57.638, "mean_coordination": 3.763, "mean_bond_length_angstrom": 1.603, "formation_energy_ev_per_atom": -2.85, "static_dielectric_constant": 4.787, "refractive_index": 1.515, "tauc_gap_ev": 6.625, "bulk_modulus_gpa": 37.125, "shear_modulus_gpa": 23.218, "electronic_dielectric_constant": 2.267, "hse06_gap_between_levels_at_gamma_ev": 5.938, "failures": [], "structure_from_the_learned_potential": {"cubic_cell_side_angstrom": 11.119, "positions_angstrom": {"Al": [[9.804, 0.338, 2.502], [4.82, 6.594, 10.905], [8.277, 4.048, 6.947], [0.284, 7.049, 0.639], [7.546, 1.024, 7.788], [5.118, 10.78, 7.44], [5.011, 2.236, 9.354], [6.947, 9.163, 6.24], [0.687, 1.926, 6.633], [9.764, 5.773, 9.343], [4.779, 9.626, 1.677], [8.018, 4.46, 3.648]], "B": [[3.036, 0.507, 5.762], [5.182, 4.438, 7.66], [4.398, 5.304, 4.093], [6.905, 2.041, 0.736], [3.164, 3.456, 2.722], [2.96, 7.856, 1.338], [2.143, 5.973, 4.769], [0.075, 1.511, 0.231], [1.82, 9.739, 2.504], [5.059, 9.234, 9.724], [7.846, 6.861, 2.085], [1.984, 3.192, 0.493]], "O": [[8.742, 1.025, 9.036], [3.717, 0.349, 4.58], [3.336, 6.137, 10.15], [6.487, 9.582, 1.234], [3.426, 6.223, 4.348], [7.089, 10.46, 7.397], [8.26, 9.315, 10.331], [1.94, 3.846, 10.426], [1.861, 4.956, 5.616], [5.206, 3.843, 8.855], [10.056, 8.048, 4.425], [3.482, 0.323, 6.973], [10.404, 10.053, 9.12], [1.838, 5.316, 8.22], [5.68, 5.577, 4.519], [5.745, 1.166, 8.226], [4.91, 9.395, 3.384], [1.691, 0.924, 5.371], [7.765, 7.339, 0.827], [9.264, 9.865, 2.685], [2.967, 3.623, 1.392], [4.139, 4.189, 3.352], [2.432, 2.562, 3.465], [4.404, 0.322, 1.632], [10.951, 0.811, 7.53], [7.971, 9.557, 4.941], [8.815, 1.318, 3.774], [9.583, 7.462, 9.016], [0.87, 8.977, 3.03], [1.963, 7.034, 1.161], [10.236, 0.902, 0.974], [5.823, 8.114, 10.244], [4.816, 9.377, 8.458], [6.906, 3.134, 3.645], [6.249, 0.569, 4.146], [2.819, 9.223, 1.69], [4.616, 10.118, 10.71], [1.979, 2.899, 7.203], [0.438, 5.942, 10.307], [9.605, 3.783, 3.442], [0.093, 1.37, 10.016], [3.681, 1.491, 10.223], [6.754, 7.426, 6.275], [9.376, 4.772, 8.005], [5.317, 9.888, 5.849], [1.151, 6.751, 4.348], [8.024, 5.124, 5.342], [7.814, 2.423, 6.777], [0.008, 1.404, 3.472], [1.868, 11.078, 2.708], [7.414, 3.273, 0.614], [6.059, 5.438, 0.04], [10.662, 6.752, 2.199], [7.874, 7.552, 3.22], [6.389, 4.941, 7.119], [7.206, 1.24, 1.791], [7.756, 5.44, 2.11], [8.811, 5.208, 10.715], [4.307, 7.653, 1.148], [1.081, 2.246, 0.883], [4.064, 4.612, 6.905], [5.976, 1.567, 10.91], [10.6, 2.728, 5.638], [10.698, 8.488, 0.052]], "Si": [[8.77, 8.824, 3.809], [1.953, 5.357, 9.83], [6.631, 5.941, 5.788], [0.123, 7.567, 3.452], [2.426, 4.404, 7.025], [10.034, 2.465, 4.199], [7.509, 4.882, 0.421], [1.657, 1.19, 3.695], [5.089, 10.577, 4.396], [9.779, 8.797, 9.887], [7.182, 1.6, 3.387], [7.158, 8.681, 0.147], [4.555, 0.599, 0.097], [10.272, 0.539, 8.945]]}}, "structure_relaxed_by_dft": {"cubic_cell_side_angstrom": 11.08, "positions_angstrom": {"Al": [[9.777, 0.336, 2.49], [4.809, 6.568, 10.862], [8.264, 4.03, 6.915], [0.258, 6.997, 0.649], [7.513, 1.029, 7.769], [5.093, 10.754, 7.417], [4.982, 2.232, 9.337], [6.925, 9.146, 6.222], [0.674, 1.929, 6.613], [9.751, 5.755, 9.305], [4.735, 9.577, 1.666], [7.99, 4.45, 3.632]], "B": [[3.008, 0.505, 5.753], [5.179, 4.425, 7.64], [4.408, 5.29, 4.071], [6.893, 2.019, 0.72], [3.189, 3.433, 2.708], [2.938, 7.795, 1.336], [2.145, 5.944, 4.739], [0.082, 1.524, 0.23], [1.798, 9.692, 2.48], [5.027, 9.202, 9.702], [7.817, 6.836, 2.083], [2.01, 3.184, 0.481]], "O": [[8.693, 1.033, 9.035], [3.677, 0.338, 4.562], [3.325, 6.153, 10.088], [6.448, 9.556, 1.243], [3.427, 6.202, 4.317], [7.073, 10.43, 7.383], [8.226, 9.301, 10.291], [1.954, 3.849, 10.378], [1.87, 4.909, 5.572], [5.192, 3.84, 8.843], [10.011, 8.027, 4.435], [3.459, 0.327, 6.963], [10.386, 10.032, 9.112], [1.829, 5.31, 8.167], [5.693, 5.572, 4.498], [5.716, 1.182, 8.19], [4.86, 9.338, 3.373], [1.67, 0.932, 5.359], [7.749, 7.329, 0.831], [9.235, 9.82, 2.658], [3.012, 3.593, 1.368], [4.157, 4.166, 3.345], [2.432, 2.554, 3.444], [4.368, 0.32, 1.649], [10.874, 0.815, 7.489], [7.918, 9.551, 4.906], [8.786, 1.303, 3.766], [9.543, 7.443, 8.979], [0.852, 8.928, 3.01], [1.937, 6.971, 1.175], [10.196, 0.92, 0.968], [5.802, 8.084, 10.218], [4.794, 9.357, 8.437], [6.883, 3.124, 3.628], [6.203, 0.569, 4.125], [2.793, 9.174, 1.659], [4.571, 10.072, 10.696], [1.982, 2.877, 7.194], [0.428, 5.922, 10.255], [9.571, 3.767, 3.398], [0.102, 1.394, 9.969], [3.64, 1.488, 10.19], [6.749, 7.411, 6.279], [9.369, 4.736, 7.979], [5.293, 9.857, 5.832], [1.143, 6.719, 4.333], [8.026, 5.107, 5.326], [7.794, 2.406, 6.734], [0.01, 1.4, 3.456], [1.843, 11.027, 2.693], [7.409, 3.247, 0.582], [6.041, 5.413, 0.044], [10.586, 6.708, 2.205], [7.837, 7.515, 3.227], [6.393, 4.916, 7.098], [7.197, 1.224, 1.78], [7.723, 5.414, 2.096], [8.8, 5.21, 10.684], [4.291, 7.599, 1.158], [1.095, 2.251, 0.878], [4.064, 4.6, 6.88], [5.938, 1.554, 10.873], [10.562, 2.744, 5.618], [10.653, 8.448, 0.069]], "Si": [[8.732, 8.798, 3.797], [1.948, 5.355, 9.777], [6.634, 5.929, 5.774], [0.105, 7.529, 3.453], [2.428, 4.384, 6.989], [10.001, 2.461, 4.178], [7.494, 4.855, 0.415], [1.661, 1.183, 3.678], [5.053, 10.529, 4.373], [9.743, 8.773, 9.86], [7.156, 1.588, 3.376], [7.133, 8.664, 0.155], [4.512, 0.598, 0.113], [10.226, 0.552, 8.923]]}}, "run_times": ["melt and quench on the learned potential PET-MAD-S 1.6, 2 runs (102 atoms): 6,199 to 6,276 s each on 4 vCPUs (AMD EPYC).", "r²SCAN+rVV10 relaxation in VASP, 6 runs (102 atoms): 291 to 1,932 s each on 16 vCPUs (AMD EPYC).", "r²SCAN response to a field in VASP, 4 runs (102 atoms): 893 to 1,810 s each on 16 vCPUs (AMD EPYC, Intel Xeon).", "r²SCAN+rVV10 force constants in VASP, 4 runs (102 atoms): 362 to 651 s each on 16 vCPUs (AMD EPYC, Intel Xeon).", "r²SCAN+rVV10 elastic constants in VASP, 6 runs (102 atoms): 612 to 1,206 s each on 16 vCPUs (AMD EPYC, Intel Xeon).", "HSE06 levels in VASP, 4 runs (102 atoms): 95 to 180 s each on 16 vCPUs (AMD EPYC, Intel Xeon).", "r²SCAN optical spectrum in VASP, 4 runs (102 atoms): 381 to 806 s each on 16 vCPUs (AMD EPYC, Intel Xeon).", "melt and quench on the learned potential PET-MAD-S 1.6 (with VASP's single points, to correct its pressure), 4 runs (102 atoms): 8,224 to 8,435 s each on 4 vCPUs (AMD EPYC)."]}